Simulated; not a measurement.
{"series": "Knocking atoms off Si(111), with one H on each top Si atom, then modified (H replaced by F: 6 in the cell, or 5.2 per nm²), along the normal", "what_changes": "the kicked atoms", "about": "These values are gathered from the members' own records, and the series may have further members that aren't given here. A pair of members is compared in the methods that have both. The methods disagree on it if two put it in opposite orders, each by more than any stated margin, and it's otherwise too close to tell if one is within that margin. Signs are counted likewise. A percentage is null where the mean size is within the margin. Agreement between methods doesn't show that they're right.", "quantities": [{"quantity": "the least kick that takes it off, in eV", "methods_and_checks": ["Molecular dynamics in r²SCAN in VASP, on few k-points, with each threshold found to within 3%. Where surfaces are compared, each has one site, chosen for its few bonds to the host, and beside a foreign atom if any is. It needn't be the easiest site. A group's atoms all get the same velocity, and the threshold for a recoil of just one of them could be quite different. A sample was searched again in other functionals. Three thresholds in r²SCAN were checked against electron-beam damage. A threshold's largest part is the energy to free an atom, which was checked by 24 elements' cohesive energies, without zero-point or spin–orbit terms. In r²SCAN those are a mean of 0.36 eV (6%) off, and the differences between elements 0.51 eV (25%), of which 94% have the right sign. The three thresholds meet the marks that were set beforehand, but those differences miss theirs, of 20%, so a comparison between elemental solids is rough."], "members": [{"member": "F from atom 63, with 1 bond to Si", "r²SCAN": 6.59}, {"member": "SiF from atom 54, with 3 bonds to Si", "r²SCAN": 7.26}]}, {"quantity": "the frozen removal energy, in eV", "methods_and_checks": ["In VASP, on few k-points. The energy to take the kicked atoms far away with every atom frozen, theirs and the slab's, as single points on the r²SCAN structure. The slab and the free atoms are each neutral, and each the lowest that a few starting spins led to. The other methods start from r²SCAN's electronic states, and only rVV10 has long-range dispersion. Nothing relaxes, so it's more than a desorption energy. It can't be measured."], "members": [{"member": "F from atom 63, with 1 bond to Si", "r²SCAN": 5.76, "r²SCAN+rVV10": 5.81, "PBEsol": 6.14, "RPBE": 5.54, "HSE06": 5.65}, {"member": "SiF from atom 54, with 3 bonds to Si", "r²SCAN": 6.17, "r²SCAN+rVV10": 6.36, "PBEsol": 5.99, "RPBE": 5.29, "HSE06": 6.3}], "agreement": {"margin": 0.1, "all methods": {"on_each_member's_sign": {"agree": 2, "disagree": 0}, "on_each_pair's_order": {"agree": 0, "disagree": 1}}, "r²SCAN+rVV10 against r²SCAN": {"on_each_member's_sign": {"agree": 2, "disagree": 0}, "on_each_pair's_order": {"agree": 1, "disagree": 0}, "mean_difference": 0.12, "mean_absolute_difference_as_percent_of_the_mean_size": 2.0, "mean_absolute_difference_in_changes_between_members_as_percent_of_their_mean_size": 34.1}, "PBEsol against r²SCAN": {"on_each_member's_sign": {"agree": 2, "disagree": 0}, "on_each_pair's_order": {"agree": 0, "disagree": 1}, "mean_difference": 0.1, "mean_absolute_difference_as_percent_of_the_mean_size": 4.7, "mean_absolute_difference_in_changes_between_members_as_percent_of_their_mean_size": 136.6}, "RPBE against r²SCAN": {"on_each_member's_sign": {"agree": 2, "disagree": 0}, "on_each_pair's_order": {"agree": 0, "disagree": 1}, "mean_difference": -0.55, "mean_absolute_difference_as_percent_of_the_mean_size": 9.2, "mean_absolute_difference_in_changes_between_members_as_percent_of_their_mean_size": 161.0}, "HSE06 against r²SCAN": {"on_each_member's_sign": {"agree": 2, "disagree": 0}, "on_each_pair's_order": {"agree": 1, "disagree": 0}, "mean_difference": 0.01, "mean_absolute_difference_as_percent_of_the_mean_size": 2.0, "mean_absolute_difference_in_changes_between_members_as_percent_of_their_mean_size": 58.5}}}]}